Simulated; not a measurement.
{"formula": "Rb2Ag2HfTe4", "space_group": "C222", "property": "refractive index and optical absorption", "method": {"name": "r²SCAN+rVV10 by independent particles, moved to HSE06's gap, without excitons, local fields, phonons or spin–orbit coupling", "program": "dft", "known_error": "In our tests on 54 crystals with direct gaps over 1.2 eV, it missed the refractive index measured below the gap by 3% on average, while Abbe numbers were about a quarter too high, and absorption near the edge was often only half the measured."}, "notes": ["If p, d or f levels of Te form a band edge, spin–orbit coupling mixes them, which can brighten a weak or forbidden transition, though not one that parity forbids, and can shrink the spread between polarisations.", "The onsets share the error of HSE06's gap. In our tests on nine compounds of Cu with an early transition metal, HSE06 was usually too wide, by 0.3 eV on average, and in two such oxides of Ag it was within 0.25.", "Coordinates of k are in the reciprocal axes of the conventional cell.", "The remaining notes are on the crystal's structure and ground state.", "r²SCAN+rVV10 puts Cu's and Ag's filled d levels too high, so such a compound's gap is typically 0.6 to 1.1 eV too narrow, and can close."], "structure": {"cell": {"a": 6.461, "b": 14.797, "c": 6.446}, "sites": [["Rb", "4k", 0.25, 0.25, 0.2566], ["Ag", "2a", 0, 0, 0], ["Ag", "2c", 0.5, 0, 0.5], ["Hf", "2b", 0, 0.5, 0], ["Te", "8l", 0.2414, 0.3896, 0.7592]], "relaxed_in": "r²SCAN+rVV10", "starting_structure": "a calculated one, made by putting other elements into a structure from the Materials Project or the Crystallography Open Database and relaxing it with the learned potential PET-OMat"}, "values": {"refractive_index_at_long_wavelengths": 2.48, "electronic_permittivity": 6.14, "refractive_index_at_589_nm": 2.75, "refractive_index_at_589_nm_by_polarisation": {"along a": 2.76, "along b": 2.78, "along c": 2.72}, "birefringence_at_long_wavelengths": 0.026, "birefringence_at_589_nm": 0.064, "abbe_number": null, "onset_of_direct_absorption_at_1_per_μm_eV": 2.62, "onset_above_band_gap_eV": 0.56, "onset_of_direct_absorption_at_10_per_μm_eV": 2.93, "direct_absorption_at_589_nm_per_μm": 0, "efficiency_of_an_ideal_solar_cell_0.5_μm_thick_by_direct_absorption_percent": 9.7}, "ground_state": {"method": "r²SCAN+rVV10", "program": "dft", "energy_above_hull_meV_per_atom": 0, "magnetic_order": "none"}, "notes_on_the_results": {"notes": ["Every transition is moved up by 0.43 eV, which makes the least direct gap 2.33 eV, as in HSE06. The band gap in HSE06 is 2.06 eV, and without phonons nothing is absorbed between the two.", "The transition across r²SCAN+rVV10's least direct gap, at the zone-boundary point k = (0, 0, 0.5), is weak: its Kane energy 2|p|²/m is 0.39 eV, as a mean over polarisations (1.2 along a, 0.00 along b and 0.00 along c). The first transition at that point whose mean Kane energy is 1 eV or more lies 1.61 eV higher.", "Some polarisation reaches 1 per μm at 2.36 eV, and at 2.79 eV all of them do, a spread of 0.43 eV. By axis, it is first reached at 2.36 eV along a, 2.75 eV along b and 2.79 eV along c.", "Up to 9 eV, the mean ε₂, smoothed by 0.1 eV, has peaks of 10 at 3.5 eV, 7.4 at 4.6 eV and 6.7 at 6.6 eV.", "The mean index rises by 0.3125 from 656 to 486 nm, for an Abbe number of 5.6, which doesn't count, since the crystal absorbs at or near those wavelengths.", "Sunlight (AM1.5G) offers 13.4 mA/cm² above the band gap of 2.06 eV, of which a film 500 nm thick on a mirror, with no reflection at its front, absorbs 6.1 by direct transitions. With only the radiative loss of a perfect absorber with that gap, a film's efficiency would be 9.7%."]}, "run_times": {"this_property": ["HSE06 single point with band energies (9 atoms, 36 k-points, bands at 4 k-points): 21 s on 16 vCPUs (Intel Xeon).", "r²SCAN+rVV10 single point with independent-particle optics (9 atoms, 75 k-points, 132 bands, k·p interpolation between the k-points): 3.2 min on 4 vCPUs (Intel Xeon).", "r²SCAN+rVV10 single point with independent-particle optics (9 atoms, 75 k-points, 1 k-point for the optics, 24 empty bands): 1.9 min on 4 vCPUs (Intel Xeon).", "Together these used 26 vCPU-minutes."]}}